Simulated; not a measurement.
{"step": "Zr(N(CH3)2)2* → Zr(N(CH3)2)* + N(CH3)2*", "face": "D0₂₃-ZrAl₃(110)", "about": "Part of a network of reactions for the thermal atomic layer deposition of ZrAl3 on itself. The slab was cut from the crystal at rev-vdW-DF2's lattice (a = 4.007, c = 17.296 Å), and is 8.6 Å thick, with its lowest 57% of atoms held and Al outermost. In rev-vdW-DF2 it had the lowest surface energy of 26 endings of 5 low-index faces that aren't polar, each in its smallest cell, at chemical potentials midway between those of the film's equilibria with its two neighbouring solids. In rev-vdW-DF2's tests of this slab with Cl, CO and an adatom, a finer k-mesh than the energies' moved an energy of adsorption by up to 0.03 eV (1.9%), a wider cell (where the site was the same) by 0.01 eV (0.7%), and more held layers by 0.05 eV (3.6%), where the percentages are of those energies' mean size. The film is taken to be this form of the crystal, though it may grow in another, or be amorphous.", "method": "Plane-wave PAW DFT in our DFT code. rev-vdW-DF2 made the structures and vibrations, from starts that learned potentials proposed, and r²SCAN+rVV10, optB88-vdW and RPBE are single points on those structures. optB88-vdW is close kin to rev-vdW-DF2, so their agreement shows little, and RPBE has no dispersion, so it binds large fragments too weakly. A star marks what is adsorbed. Each fragment is alone in its cell on a clean face, where a film that grows is crowded and rough. Energies are electronic, with no zero-point energy unless they say so. The slab is Al66Zr18, with its lowest 48 atoms held, in a cell of 1.47 nm² by 27.5 Å, with a dipole correction. Its k-mesh is 2×2 shifted for structures and 3×3 shifted for energies, which are extrapolated from a Gaussian smearing of 0.2 eV. Each energy had a search for lower electronic states. rev-vdW-DF2's also tested for a magnet, and the other methods have spin only where it found one. Wavenumbers are with the slab held still, so by the reduced mass the stretch of a bond to one of its atoms is too low, by up to about half where that atom is much the lighter. Reactants and products are each at their lowest found, and apart, from runs that aren't among those timed here. Atoms count as bonded within 1.22 times the sum of their covalent radii plus 0.1 Å, and hollows of different stacking aren't told apart.", "search": "The learned potential PET-MAD began 18 scans and 40 guesses with the bonds half made, and refined the lowest, which it also tried at 24 other places. Another learned potential climbed from 32 copies of the lowest tops. DFT tried 3 of the lowest paths, and a lower one may exist. Moves between sites and conformers are taken to be faster than the step. One calculator jumped between all these structures, which is the likely cause of any warning on its trajectory's energy.", "known_errors": ["Against 15 barriers of small molecules on Ru, Rh, Ir and NiAl, derived from measurements (three are those of functionals that match molecular beams, one of them RPBE), the mean absolute error was 0.41 eV (46% of the mean size) in rev-vdW-DF2, 0.50 (55%) in r²SCAN+rVV10, 0.35 (39%) in optB88-vdW and 0.16 (18%) in RPBE. On average rev-vdW-DF2 put the 7 from the gas 0.56 eV (77%) too low, the 5 splittings on the surface 0.29 eV (31%) too low and the 3 recombinations 0.28 eV (22%) too high. In rev-vdW-DF2, 29 differences between them of over 0.2 eV (0.87 on average) were 58% off, and 86% had the right sign. So rev-vdW-DF2 missed our pass mark (0.2 eV and 25%, with differences under 50% off and 85% right in sign). RPBE met it. Trends between faces are barely tested. No measured case had a halogen, a precursor or a large ligand, or was on Mo or a silicide.", "In all 26 whole reactions that were checked against tabulated enthalpies (of metal halides, carbonyls and RuO₄), all four methods put the way from the gaseous precursor to the film too far uphill, by a mean 1.6 to 1.9 eV a molecule (47% to 57% of the mean size). Their spread doesn't show this error, and how it's shared among the steps is unknown.", "A random 162 steps were searched again on PET-MAD alone, about three times as hard and from another seed. In rev-vdW-DF2 its top was over 0.1 eV lower (about 14% of a typical barrier) in 24, and that much higher in 11. Only 10 of the lower ones were converged saddles that lead to the products, and those were at most 0.5 eV lower.", "As a test of the program alone, VASP made r²SCAN+rVV10 single points on the same structures for 1099 steps of smaller fragments without spin. Its barriers differed from our DFT code's by a mean 0.004 eV (0.6% of their mean size), and by at most 0.03."], "top_above_the_reactants_eV": {"r²SCAN+rVV10": 1.13, "optB88-vdW": 1.02, "RPBE": 1.06}, "reaction_energy_eV": {"rev-vdW-DF2": -0.01, "r²SCAN+rVV10": 0.01, "optB88-vdW": 0.0, "RPBE": -0.36, "range": "0.37 eV, of values near zero (0.02 eV without RPBE)", "signs": "too near zero to tell"}, "rates": {"about": "By transition-state theory, at kT/h over the highest in free energy of the top and the two sides, with no tunnelling, diffusion or count of equivalent paths. Where two fragments meet, a constant is per site, and is to be multiplied by both coverages. The adsorbate's atoms vibrate harmonically on a rigid slab, with imaginary modes and those under 50 cm⁻¹ raised to that, which understates the entropy of what is loosely bound.", "°C": [200, 300, 400], "forward": {"rev-vdW-DF2_zero_point_change_to_the_top_eV": -0.02, "rev-vdW-DF2_prefactor_over_the_top_at_300_°C_per_s": "1.2e+13", "log10_rate_constant_per_s": {"rev-vdW-DF2": [2.2, 4.2, 5.6], "r²SCAN+rVV10": [1.2, 3.3, 4.8], "optB88-vdW": [2.4, 4.3, 5.7], "RPBE": [2.0, 4.0, 5.4], "range": [1.2, 1.0, 0.9], "range_without_RPBE": [1.2, 1.0, 0.9]}}, "backward": {"rev-vdW-DF2_zero_point_change_to_the_top_eV": -0.04, "rev-vdW-DF2_prefactor_over_the_top_at_300_°C_per_s": "5.1e+12", "log10_rate_constant_per_s": {"rev-vdW-DF2": [2.0, 3.9, 5.3], "r²SCAN+rVV10": [1.1, 3.2, 4.7], "optB88-vdW": [2.2, 4.1, 5.5], "RPBE": [-2.0, 0.7, 2.5], "range": [4.2, 3.4, 3.0], "range_without_RPBE": [1.1, 0.9, 0.8]}}}, "in_rev-vdW-DF2": {"apart": {"Zr(N(CH3)2)2*": "Zr to 5 Al; N to 1 Al (×2)", "Zr(N(CH3)2)*": "Zr to 5 Al", "N(CH3)2*": "N to 2 Al"}, "along_the_path": {"before": {"eV_against_the_top_on_the_structures_mesh": 0.0, "parting_Zr1–C11_Å": 2.89, "bonded": "Zr to 5 Al and 1 Zr; N to 1 Al; N to 2 Al"}, "top": {"eV_against_the_top_on_the_structures_mesh": 0.0, "parting_Zr1–C11_Å": 2.89, "bonded": "Zr to 5 Al and 1 Zr; N to 1 Al; N to 2 Al"}, "after": {"eV_against_the_top_on_the_structures_mesh": -0.09, "parting_Zr1–C11_Å": 3.91, "bonded": "Zr to 5 Al and 1 Zr; N to 1 Al; N to 2 Al"}}, "at_the_top": {"bonds_to_the_slab_Å": {"Zr1–Al(s)": [2.72, 2.83, 2.87, 2.94, 2.95], "Zr1–Zr(s)": [3.84], "N6–Al(s)": [2.03], "N15–Al(s)": [2.08, 2.09]}, "own_bonds_Å": {"Zr1–N6": 2.25, "C2–N6": 1.47, "N6–C7": 1.48, "Zr1–C11": 2.89, "C11–N15": 1.46, "N15–C16": 1.47}, "bader_charge_e": -0.81, "bader_charges_e": {"Zr1": 0.96, "C2": 0.29, "N6": -1.36, "C7": 0.27, "C11": 0.25, "N15": -1.44, "C16": 0.29}, "work_function_eV": {"clean": 4.21, "with_it": 3.27}, "d_band_centre_of_the_bonded_atoms_when_clean_eV": 1.24, "largest_move_of_a_slab_atom_Å": 0.38, "wavenumbers_cm-1": "36i 78 83 90 105 116 148 158 162 180 207 222 237 244 252 257 324 355 387 445 464 869 872 1016 1017 1060 1064 1094 1104 1117 1122 1187 1193 1327 1377 1392 1401 1415 1416 1428 1429 1435 1440 1447 1458 2649 2721 2852 2864 2876 2902 2912 2912 2927 2949 2977 3002", "structure_Å": "Zr1 0.00 0.00 1.23; C2 2.73 1.19 2.51; H3 2.24 1.39 3.49; H4 2.61 2.08 1.88; H5 3.81 1.05 2.71; N6 2.16 0.00 1.86; C7 2.36 -1.17 2.73; H8 3.43 -1.43 2.81; H9 1.98 -0.98 3.75; H10 1.85 -2.06 2.32; C11 -2.43 -0.89 2.50; H12 -2.81 -1.61 3.25; H13 -1.78 -1.50 1.81; H14 -1.84 -0.13 3.07; N15 -3.48 -0.25 1.71; C16 -4.37 0.52 2.60; H17 -3.80 1.30 3.15; H18 -4.86 -0.13 3.35; H19 -5.14 1.02 2.00; Zr(s) -2.04 -1.74 -1.52; Al(s) 0.04 0.18 -1.48; Al(s) -2.63 0.72 0.09; Al(s) -0.54 2.61 0.16; Al(s) 0.54 -2.35 -0.27; Al(s) 2.60 -0.29 -0.10; Al(s) -4.42 -1.29 0.17"}}, "notes": ["Another path has a saddle in rev-vdW-DF2, at +0.12 eV from this top."], "run_times": ["a search for a fragment's poses with the learned potential PET-MAD (103 atoms): 1,069 s on 16 vCPUs (AMD EPYC).", "a search for a step's saddles with the learned potential PET-MAD (103 atoms): 2,055 s on 16 vCPUs (Intel Xeon).", "rev-vdW-DF2 search for a saddle and its ends in our DFT code, with the learned potential PET-MAD choosing the steps (103 atoms): 1,348 s on 16 vCPUs (AMD EPYC).", "rev-vdW-DF2 relaxation of a slab in our DFT code (84 atoms): 34 s on 16 vCPUs (Intel Xeon).", "rev-vdW-DF2 single point on a slab in our DFT code, with a search for lower electronic states, 3 runs (84 to 103 atoms): 20 to 548 s each on 16 vCPUs (AMD EPYC, Intel Xeon).", "r²SCAN+rVV10 single point on a slab in our DFT code, with a search for lower electronic states, 2 runs (84 to 103 atoms): 112 to 313 s each on 16 vCPUs (AMD EPYC, Intel Xeon).", "optB88-vdW single point on a slab in our DFT code, with a search for lower electronic states, 2 runs (84 to 103 atoms): 71 to 134 s each on 16 vCPUs (AMD EPYC, Intel Xeon).", "RPBE single point on a slab in our DFT code, with a search for lower electronic states, 2 runs (84 to 103 atoms): 30 to 72 s each on 16 vCPUs (AMD EPYC, Intel Xeon).", "searches for saddles and their ends with a learned potential, and not DFT (103 atoms): 20 s on one shared H100.", "rev-vdW-DF2 force constants of an adsorbate by finite differences in our DFT code, 4 runs (103 atoms): 473 to 863 s each on 16 vCPUs (AMD EPYC, Intel Xeon)."]}